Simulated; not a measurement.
{"step": "Ru(CH3CH(CH2)CH3)Cl(CO)3* → RuCl(CO)3* + CH3CH(CH2)CH3*", "abbreviations": {"CH3CH(CH2)CH3": "isobutyl, C4H9"}, "face": "RuAl(110)", "about": "Part of a network of reactions for the thermal atomic layer deposition of RuAl on itself. The slab was cut from the crystal at rev-vdW-DF2's lattice (a = 2.993 Å), and is 6.3 Å thick, with its lowest 50% of atoms held and Al and Ru outermost. In rev-vdW-DF2 its surface energy is 42% above that of the lowest face that was tried, (100), at chemical potentials midway between those of the film's equilibria with its two neighbouring solids. In rev-vdW-DF2's tests of this slab with Cl, CO and an adatom, a finer k-mesh than the energies' moved an energy of adsorption by up to 0.007 eV (0.4%), a wider cell (where the site was the same) by 0.01 eV (0.6%), and more held layers by 0.05 eV (2.7%), where the percentages are of those energies' mean size. The clean slab has no moment in rev-vdW-DF2, but r²SCAN+rVV10 has a magnetic state that is 1 meV an atom lower, which isn't used.", "method": "Plane-wave PAW DFT in our DFT code. rev-vdW-DF2 made the structures and vibrations, from starts that learned potentials proposed, and r²SCAN+rVV10, optB88-vdW and RPBE are single points on those structures. optB88-vdW is close kin to rev-vdW-DF2, so their agreement shows little, and RPBE has no dispersion, so it binds large fragments too weakly. A star marks what is adsorbed. Each fragment is alone in its cell on a clean face, where a film that grows is crowded and rough. Energies are electronic, with no zero-point energy unless they say so. The slab is Al56Ru56, with its lowest 56 atoms held, in a cell of 1.77 nm² by 25 Å, with a dipole correction. Its k-mesh is 2×2 shifted for structures and 3×3 shifted for energies, which are extrapolated from a Gaussian smearing of 0.2 eV. Each energy had a search for lower electronic states. rev-vdW-DF2's also tested for a magnet, and the other methods have spin only where it found one. Wavenumbers are with the slab held still, so by the reduced mass the stretch of a bond to one of its atoms is too low, by up to about half where that atom is much the lighter. Reactants and products are each at their lowest found, and apart, from runs that aren't among those timed here. Atoms count as bonded within 1.22 times the sum of their covalent radii plus 0.1 Å, and hollows of different stacking aren't told apart.", "search": "The learned potential PET-MAD began 54 scans and 120 guesses with the bonds half made, and refined the lowest, which it also tried at 72 other places. Another learned potential climbed from 32 copies of the lowest tops. DFT tried 4 of the lowest paths, and a lower one may exist. Moves between sites and conformers are taken to be faster than the step. One calculator jumped between all these structures, which is the likely cause of any warning on its trajectory's energy. This is a second and harder search, whose top is given in place of the first one's.", "known_errors": ["Against 15 barriers of small molecules on Ru, Rh, Ir and NiAl, derived from measurements (three are those of functionals that match molecular beams, one of them RPBE), the mean absolute error was 0.41 eV (46% of the mean size) in rev-vdW-DF2, 0.50 (55%) in r²SCAN+rVV10, 0.35 (39%) in optB88-vdW and 0.16 (18%) in RPBE. On average rev-vdW-DF2 put the 7 from the gas 0.56 eV (77%) too low, the 5 splittings on the surface 0.29 eV (31%) too low and the 3 recombinations 0.28 eV (22%) too high. In rev-vdW-DF2, 29 differences between them of over 0.2 eV (0.87 on average) were 58% off, and 86% had the right sign. So rev-vdW-DF2 missed our pass mark (0.2 eV and 25%, with differences under 50% off and 85% right in sign). RPBE met it. Trends between faces are barely tested. No measured case had a halogen, a precursor or a large ligand, or was on Mo or a silicide.", "In all 26 whole reactions that were checked against tabulated enthalpies (of metal halides, carbonyls and RuO₄), all four methods put the way from the gaseous precursor to the film too far uphill, by a mean 1.6 to 1.9 eV a molecule (47% to 57% of the mean size). Their spread doesn't show this error, and how it's shared among the steps is unknown.", "A random 162 steps were searched again on PET-MAD alone, about three times as hard and from another seed. In rev-vdW-DF2 its top was over 0.1 eV lower (about 14% of a typical barrier) in 24, and that much higher in 11. Only 10 of the lower ones were converged saddles that lead to the products, and those were at most 0.5 eV lower.", "As a test of the program alone, VASP made r²SCAN+rVV10 single points on the same structures for 1099 steps of smaller fragments without spin. Its barriers differed from our DFT code's by a mean 0.004 eV (0.6% of their mean size), and by at most 0.03."], "outcome": "The top is a saddle that was converged on DFT's forces, with a negative curvature along its mode. DFT relaxations from its two sides gave the structures before and after it. Those could stop at 0.05 eV/Å, so either may be a shelf and no true minimum.", "top_above_the_reactants_eV": {"rev-vdW-DF2": 1.35, "r²SCAN+rVV10": 1.52, "optB88-vdW": 1.31, "RPBE": 1.41, "range": "0.21 eV, 15% of their mean size (0.21 eV without RPBE)"}, "reaction_energy_eV": {"rev-vdW-DF2": -0.35, "r²SCAN+rVV10": -0.48, "optB88-vdW": -0.19, "RPBE": -0.03, "range": "0.45 eV, 171% of their mean size (0.29 eV without RPBE)", "signs": "too near zero to tell"}, "rates": {"about": "By transition-state theory, at kT/h over the highest in free energy of the top and the two sides, with no tunnelling, diffusion or count of equivalent paths. Where two fragments meet, a constant is per site, and is to be multiplied by both coverages. The adsorbate's atoms vibrate harmonically on a rigid slab, with imaginary modes and those under 50 cm⁻¹ raised to that, which understates the entropy of what is loosely bound.", "°C": [200, 300, 400], "forward": {"rev-vdW-DF2_zero_point_change_to_the_top_eV": -0.08, "rev-vdW-DF2_prefactor_over_the_top_at_300_°C_per_s": "2.4e+13", "log10_rate_constant_per_s": {"rev-vdW-DF2": [-0.2, 2.2, 3.9], "r²SCAN+rVV10": [-2.0, 0.7, 2.6], "optB88-vdW": [0.2, 2.5, 4.2], "RPBE": [-0.8, 1.7, 3.5], "range": [2.2, 1.8, 1.6], "range_without_RPBE": [2.2, 1.8, 1.6]}}, "backward": {"rev-vdW-DF2_zero_point_change_to_the_top_eV": 0.03, "rev-vdW-DF2_prefactor_over_the_top_at_300_°C_per_s": "5.7e+13", "log10_rate_constant_per_s": {"rev-vdW-DF2": [-4.8, -1.5, 0.8], "r²SCAN+rVV10": [-8.0, -4.2, -1.5], "optB88-vdW": [-2.7, 0.2, 2.3], "RPBE": [-2.0, 0.8, 2.8], "range": [6.0, 5.0, 4.3], "range_without_RPBE": [5.3, 4.4, 3.8]}}}, "in_rev-vdW-DF2": {"apart": {"Ru(CH3CH(CH2)CH3)Cl(CO)3*": "Ru to 2 Al and 2 Ru; C to 1 Al and 2 Ru (×3); O to 1 Ru (×2); Cl to 2 Ru", "RuCl(CO)3*": "Ru to 2 Al and 2 Ru; C to 1 Al and 2 Ru (×3); O to 1 Ru (×2); Cl to 2 Ru", "CH3CH(CH2)CH3*": "C to 1 Al and 2 Ru; H to 1 Ru (×2); C to 1 Ru"}, "along_the_path": {"before": {"eV_against_the_top_on_the_structures_mesh": -0.31, "parting_Ru1–C2_Å": 2.21, "bonded": "Ru to 2 Al and 2 Ru; C to 1 Al and 2 Ru (×2); O to 1 Ru (×2); Cl to 2 Ru"}, "top": {"eV_against_the_top_on_the_structures_mesh": 0.0, "parting_Ru1–C2_Å": 2.52, "bonded": "Ru to 2 Al and 2 Ru; H to 1 Ru; C to 1 Al and 2 Ru (×2); O to 1 Ru (×2); Cl to 2 Ru"}, "after": {"eV_against_the_top_on_the_structures_mesh": -0.64, "parting_Ru1–C2_Å": 3.74, "bonded": "Ru to 2 Al and 2 Ru; C to 1 Ru; H to 1 Ru; C to 1 Al and 2 Ru (×2); O to 1 Ru (×2); Cl to 2 Ru"}}, "at_the_top": {"bonds_to_the_slab_Å": {"Ru1–Al(s)": [2.59, 2.65], "Ru1–Ru(s)": [2.83, 2.86], "H3–Ru(s)": [1.87], "C17–Ru(s)": [2.1, 2.28], "C17–Al(s)": [2.3], "O18–Ru(s)": [2.24], "C19–Ru(s)": [2.01, 2.42], "C19–Al(s)": [2.39], "O20–Ru(s)": [2.22], "Cl21–Ru(s)": [2.47, 2.48]}, "own_bonds_Å": {"Ru1–C2": 2.52, "C2–H3": 1.16, "C2–C5": 1.53, "C5–C7": 1.54, "C5–C11": 1.53, "Ru1–C15": 1.91, "C15–O16": 1.15, "Ru1–C17": 2.06, "C17–O18": 1.24, "Ru1–C19": 2.01, "C19–O20": 1.25, "Ru1–Cl21": 2.69}, "bader_charge_e": -2.16, "bader_charges_e": {"Ru1": 0.23, "C2": -0.32, "C5": 0.08, "C7": 0.01, "C11": 0.03, "C15": 0.94, "O16": -1.1, "C17": 0.29, "O18": -1.06, "C19": 0.36, "O20": -1.08, "Cl21": -0.47}, "work_function_eV": {"clean": 4.91, "with_it": 5.03}, "d_band_centre_of_the_bonded_atoms_when_clean_eV": -0.83, "largest_move_of_a_slab_atom_Å": 0.22, "wavenumbers_cm-1": "157i 49 56 60 93 104 116 120 131 141 157 165 170 173 196 216 239 273 284 301 316 349 376 383 390 401 413 445 449 476 502 529 591 800 894 908 921 936 1047 1114 1129 1148 1278 1285 1332 1362 1410 1415 1423 1435 1442 1443 1448 1986 2323 2835 2847 2939 2952 2968 2997 3003 3030", "structure_Å": "Ru1 0.00 0.00 2.00; C2 1.02 2.28 2.36; H3 0.88 3.32 1.87; H4 0.14 2.37 3.02; C5 2.33 2.32 3.18; H6 3.13 1.80 2.61; C7 2.79 3.77 3.40; H8 3.73 3.79 3.98; H9 2.03 4.35 3.94; H10 2.99 4.28 2.43; C11 2.18 1.63 4.53; H12 1.38 2.10 5.13; H13 1.93 0.56 4.43; H14 3.11 1.70 5.10; C15 -0.51 -0.19 3.83; O16 -0.90 -0.35 4.90; C17 -0.23 -2.00 1.60; O18 -0.66 -2.99 2.22; C19 -1.89 0.57 1.61; O20 -2.99 0.36 2.15; Cl21 2.56 -0.84 2.10; Al(s) 1.29 0.94 -0.04; Al(s) -1.24 -0.90 -0.15; Ru(s) -1.25 1.69 0.07; Ru(s) 1.28 -1.74 0.18; Ru(s) 1.18 3.43 0.03; Ru(s) -1.13 -3.44 0.07; Ru(s) -3.66 0.00 0.06; Ru(s) 3.71 -0.06 0.06"}}, "notes": ["Whatever has over nine atoms other than H is in a wider cell than the rest. Each energy is taken against its own cell's clean slab."], "doubts": ["Some of these results are doubtful; see the notes after them."], "notes_on_the_results": {"doubts": ["Ru(CH3CH(CH2)CH3)Cl(CO)3* has a ligand that touches its Ru only by another atom than the usual C, which is 2.55 Å away."]}, "run_times": ["a search for a fragment's poses with the learned potential PET-MAD (133 atoms): 6,637 s on 16 vCPUs (AMD EPYC 9755).", "a search for a step's saddles with the learned potential PET-MAD (133 atoms): 4,293 s on 16 vCPUs (Intel Xeon 6975P-C).", "rev-vdW-DF2 search for a saddle and its ends in our DFT code, with the learned potential PET-MAD choosing the steps, 3 runs (133 atoms): 2,006 to 11,725 s each on 16 vCPUs (AMD EPYC 9755, Intel Xeon 6975P-C).", "rev-vdW-DF2 relaxation of a slab in our DFT code (112 atoms): 59 s on 16 vCPUs (Intel Xeon).", "rev-vdW-DF2 single point on a slab in our DFT code, with a search for lower electronic states, 3 runs (112 to 133 atoms): 43 to 1,091 s each on 16 vCPUs (AMD EPYC, AMD EPYC 9755, Intel Xeon).", "r²SCAN+rVV10 single point on a slab in our DFT code, with a search for lower electronic states, 2 runs (112 to 133 atoms): 177 to 554 s each on 16 vCPUs (AMD EPYC, AMD EPYC 9755).", "optB88-vdW single point on a slab in our DFT code, with a search for lower electronic states, 2 runs (112 to 133 atoms): 213 to 302 s each on 16 vCPUs (AMD EPYC 9755, Intel Xeon).", "RPBE single point on a slab in our DFT code, with a search for lower electronic states, 2 runs (112 to 133 atoms): 69 to 146 s each on 16 vCPUs (AMD EPYC, Intel Xeon 6975P-C).", "searches for saddles and their ends with a learned potential, and not DFT (133 atoms): 43 s on one shared H100.", "rev-vdW-DF2 relaxation of a held top in our DFT code, with the learned potential PET-MAD choosing the steps (133 atoms): 593 s on 16 vCPUs (AMD EPYC 9755).", "rev-vdW-DF2 force constants of an adsorbate by finite differences in our DFT code, 4 runs (133 atoms): 1,654 to 2,061 s each on 16 vCPUs (AMD EPYC 9755)."]}